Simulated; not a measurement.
{"material": "amorphous La₀.₈Si₀.₂O₁.₆ on monolayer WS₂", "family": "amorphous insulators on monolayer channels", "design": {"channel": "WS2", "host": "La", "guest": "Si", "share": 0.2, "nitrogen": 0}, "what": "one periodic stack of amorphous La₀.₈Si₀.₂O₁.₆ and monolayer WS₂, with two interfaces", "formula": "La32W12H8O68S24Si8", "method": "A stack is periodic, with one perfect trigonal prismatic sheet of 12 formula units between the two faces of a film of the insulator. The film was melted and quenched alone by the learned potential PET-MAD, with every mass set to 25 u, and four hydrogens on each face, which extra anions balance (two H₂O in an oxide). Restraints kept it within 21 Å, the anions apart, and each hydrogen on an anion near its face. That potential, with D3's dispersion, laid the sheet on the film and set the stack's height. Then r²SCAN+rVV10 relaxed its atoms for up to about eight steps at Γ, and r²SCAN at one other k-point lined up the sheet and the film's middle by the potentials at their atoms. The insulator's edges are medians over 6 cells of the glass alone, which PET-MAD quenched and r²SCAN relaxed. They are from PBE0 with 1/ε∞ of exact exchange, in one snapshot of PET-MAD's zero-point and 300 K vibrations. The sheet is cut from the 2H crystal, as r²SCAN+rVV10 relaxes that. Its edges are the free sheet's in HSE06, each moved as spin–orbit coupling moves r²SCAN's. The code is our DFT code, but for the crystal, the spin–orbit shifts and the glass's ε∞, which are VASP's.", "check_against_measurements": {"summary": "This method failed its check, against 20 barriers for holes by photoemission on MoS₂ and WS₂ of one or more layers. A change of insulator was 1.31 eV off (root mean square), where 0.5 was allowed and predicting no change gives 1.28. The values were 1.0 eV off, and the worst, one each of TiO₂ and ZnO, 2.5 eV. Three changes of channel on silica were 0.95 eV off, against 0.57. Six conduction edges by internal photoemission were from 0.4 eV too low to 1.4 eV too high. These figures are from before hydrogen was tethered to the anions in the melt. The channel's gap, which the barrier for electrons subtracts, is unchecked, as are the density, the permittivity and the bonds.", "properties": {}}, "caveats": ["The barriers rest on the dipoles of the film's faces, which the potential and the assumed amount of hydrogen set, and the standard errors leave that out. The potential feels no long-range field, and nothing keeps a film unpolarised. So a stack's barriers are for the film's middle, between faces whose own can differ by 2 eV. An insulator that is grown on a sheet may meet it quite differently, and its screening of the sheet's gap isn't included.", "A stack has a gap if r²SCAN gives it over 0.3 eV at its one k-point. The others are averaged in, and the mean is unsound if they are the majority.", "By our own rule, a cell is partly crystallised if its cations' strongest Bragg peak is over half a perfect crystal's. Glassy ones have 0.15 to 0.4 of it, and some lie between.", "The hybrid's gaps of these glasses can miss those of real films by about 2 eV either way. Silica's is 9.9 eV against a measured 8.9 (Afanas'ev and Stesmans, 2000).", "The quick quench leaves defects in some films, such as molecules of water, or silicon with under four anions."], "this_stack": {"electron_barrier_ev": 3.535, "hole_barrier_ev": 0.208, "r2scan_gap_at_one_k_point_ev": 1.105}, "mean_of_all_stacks": {"electron_barrier_ev": 3.402, "hole_barrier_ev": 0.341, "percent_with_a_gap": 100.0}, "partly_crystallised": false, "strongest_bragg_peak_of_the_cations": 0.301, "closest_pair_across_without_hydrogen": {"atoms": "S–O", "angstrom": 2.7}, "hydrogens_on_no_anion": 0, "oxygens_with_two_or_more_hydrogens": 0, "silicons_with_under_four_anions": 0, "quench_ps": 15.6, "structure_from_learned_potential": {"lattice_angstrom": [[10.97, 0.0, 0.0], [-5.485, 9.5, 0.0], [0.0, 0.0, 24.61]], "sites_fractional": [["W", 0.1577, 0.6757, 0.0614], ["S", 0.8265, 0.3442, 0.0009], ["S", 0.8245, 0.344, 0.1276], ["W", 0.3262, 0.0125, 0.0604], ["S", 0.9904, 0.6759, 0.9989], ["S", 0.9942, 0.6782, 0.126], ["W", 0.1614, 0.1789, 0.0638], ["S", 0.8267, 0.8452, 0.9996], ["S", 0.8257, 0.8427, 0.1264], ["W", 0.325, 0.5097, 0.0622], ["S", 0.9934, 0.1775, 0.0032], ["S", 0.9926, 0.1772, 0.1281], ["W", 0.4941, 0.8444, 0.0598], ["S", 0.1575, 0.5079, 0.9994], ["S", 0.161, 0.5139, 0.127], ["W", 0.4921, 0.3448, 0.062], ["S", 0.1572, 0.0123, 0.999], ["S", 0.1606, 0.0105, 0.1253], ["W", 0.6592, 0.6776, 0.0621], ["S", 0.3244, 0.3432, 0.9987], ["S", 0.3272, 0.3458, 0.1266], ["W", 0.8248, 0.0093, 0.0641], ["S", 0.4929, 0.6759, 0.9976], ["S", 0.4904, 0.6784, 0.1242], ["W", 0.6586, 0.1772, 0.0631], ["S", 0.3253, 0.8436, 0.9966], ["S", 0.3273, 0.8452, 0.1211], ["W", 0.8257, 0.5113, 0.0633], ["S", 0.4947, 0.1787, 0.9979], ["S", 0.4902, 0.1771, 0.1245], ["W", 0.9924, 0.8433, 0.0628], ["S", 0.6596, 0.5113, 0.9985], ["S", 0.6585, 0.5117, 0.1262], ["W", 0.9931, 0.3455, 0.0648], ["S", 0.6631, 0.0138, 0.999], ["S", 0.6556, 0.0084, 0.1261], ["Si", 0.4415, 0.7322, 0.622], ["O", 0.2164, 0.0123, 0.6434], ["La", 0.9319, 0.1805, 0.725], ["La", 0.2074, 0.649, 0.7238], ["La", 0.4188, 0.822, 0.2354], ["O", 0.5451, 0.1412, 0.812], ["O", 0.118, 0.8448, 0.8823], ["O", 0.8603, 0.9212, 0.7622], ["Si", 0.1564, 0.1079, 0.6135], ["La", 0.3721, 0.6744, 0.3642], ["O", 0.0448, 0.5722, 0.6526], ["La", 0.0284, 0.3269, 0.4357], ["O", 0.2436, 0.0132, 0.7806], ["O", 0.2267, 0.676, 0.8244], ["O", 0.3283, 0.5687, 0.61], ["O", 0.8239, 0.9035, 0.5477], ["O", 0.8445, 0.6975, 0.4859], ["O", 0.8541, 0.2631, 0.6105], ["O", 0.8052, 0.6682, 0.8408], ["Si", 0.6625, 0.9974, 0.4498], ["O", 0.6937, 0.0111, 0.6962], ["La", 0.8277, 0.5153, 0.6873], ["O", 0.4391, 0.8718, 0.7615], ["La", 0.7408, 0.0156, 0.6009], ["O", 0.3979, 0.3998, 0.2697], ["O", 0.1413, 0.0608, 0.5492], ["La", 0.6402, 0.1445, 0.3203], ["La", 0.0361, 0.6507, 0.4636], ["O", 0.8918, 0.6101, 0.379], ["O", 0.6219, 0.6785, 0.3448], ["La", 0.3198, 0.2945, 0.5097], ["O", 0.4984, 0.8208, 0.5657], ["La", 0.2248, 0.4461, 0.8249], ["O", 0.155, 0.9084, 0.4554], ["O", 0.3716, 0.8122, 0.654], ["O", 0.2002, 0.7001, 0.5344], ["O", 0.5965, 0.0937, 0.4196], ["O", 0.442, 0.1044, 0.5054], ["O", 0.7996, 0.1637, 0.8066], ["O", 0.9248, 0.4267, 0.5051], ["O", 0.799, 0.0208, 0.4135], ["O", 0.2471, 0.8314, 0.3707], ["La", 0.9489, 0.9345, 0.8505], ["Si", 0.2826, 0.1787, 0.7743], ["O", 0.0667, 0.4122, 0.757], ["Si", 0.2256, 0.9548, 0.3961], ["Si", 0.5036, 0.1593, 0.446], ["La", 0.8751, 0.2008, 0.8958], ["O", 0.5437, 0.8992, 0.3167], ["O", 0.1325, 0.9879, 0.3533], ["O", 0.5021, 0.6175, 0.8387], ["La", 0.0717, 0.4514, 0.5845], ["Si", 0.8279, 0.4702, 0.3422], ["O", 0.4186, 0.2646, 0.734], ["La", 0.0634, 0.7683, 0.2979], ["O", 0.7218, 0.2831, 0.7329], ["La", 0.7298, 0.6728, 0.574], ["O", 0.8016, 0.971, 0.8909], ["O", 0.5231, 0.5394, 0.5131], ["O", 0.875, 0.7309, 0.6491], ["La", 0.577, 0.4437, 0.8143], ["O", 0.542, 0.0909, 0.6096], ["La", 0.642, 0.5596, 0.4264], ["O", 0.1861, 0.3966, 0.5127], ["O", 0.6583, 0.4044, 0.3351], ["O", 0.8679, 0.353, 0.3611], ["O", 0.7641, 0.3813, 0.8353], ["O", 0.1883, 0.5701, 0.4261], ["O", 0.0032, 0.6835, 0.7547], ["O", 0.5367, 0.834, 0.4446], ["La", 0.4389, 0.4508, 0.6742], ["O", 0.8298, 0.1466, 0.2817], ["La", 0.2804, 0.2687, 0.3567], ["O", 0.3766, 0.1109, 0.4002], ["La", 0.3534, 0.9183, 0.837], ["La", 0.9925, 0.5912, 0.8454], ["O", 0.3977, 0.4666, 0.4083], ["La", 0.3182, 0.9272, 0.5718], ["La", 0.691, 0.2846, 0.5541], ["O", 0.1175, 0.3322, 0.3427], ["O", 0.5875, 0.3274, 0.4521], ["La", 0.0193, 0.3772, 0.2763], ["La", 0.5074, 0.0669, 0.7022], ["O", 0.219, 0.8623, 0.2267], ["La", 0.9677, 0.9592, 0.4779], ["O", 0.8975, 0.515, 0.2808], ["O", 0.0425, 0.4251, 0.8804], ["O", 0.2426, 0.6352, 0.2833], ["La", 0.6543, 0.5786, 0.2697], ["Si", 0.7095, 0.2425, 0.797], ["La", 0.3709, 0.6367, 0.501], ["O", 0.2783, 0.2739, 0.6104], ["O", 0.1434, 0.1894, 0.4401], ["O", 0.0127, 0.0807, 0.644], ["La", 0.6068, 0.7913, 0.7478], ["O", 0.7163, 0.0814, 0.5066], ["O", 0.5774, 0.7296, 0.6492], ["O", 0.1404, 0.1745, 0.7533], ["O", 0.6639, 0.4417, 0.6116], ["O", 0.0816, 0.1867, 0.8745], ["O", 0.6252, 0.7795, 0.2353], ["O", 0.8686, 0.7853, 0.2775], ["La", 0.7788, 0.9187, 0.3172], ["O", 0.3331, 0.2741, 0.8306], ["La", 0.0226, 0.8907, 0.7088], ["O", 0.6444, 0.5579, 0.736], ["O", 0.5095, 0.074, 0.2413], ["O", 0.3715, 0.5591, 0.7366], ["H", 0.3583, 0.3706, 0.2338], ["H", 0.2291, 0.9418, 0.2064], ["H", 0.4968, 0.1249, 0.212], ["H", 0.6837, 0.8091, 0.2032], ["H", 0.1217, 0.8448, 0.9214], ["H", 0.1799, 0.2097, 0.8698], ["H", 0.8156, 0.6792, 0.8015], ["H", 0.5476, 0.6684, 0.8714]]}, "structure_after_r2scan": {"lattice_angstrom": [[10.97, 0.0, 0.0], [-5.485, 9.5, 0.0], [0.0, 0.0, 24.61]], "sites_fractional": [["W", 0.1632, 0.6891, 0.0603], ["S", 0.8302, 0.3575, 0.9981], ["S", 0.8291, 0.3566, 0.1259], ["W", 0.3302, 0.0256, 0.0595], ["S", 0.994, 0.6883, 0.9983], ["S", 0.9977, 0.69, 0.1253], ["W", 0.1646, 0.1908, 0.0614], ["S", 0.8311, 0.8585, 0.9969], ["S", 0.8299, 0.8569, 0.1252], ["W", 0.3281, 0.5234, 0.0595], ["S", 0.9981, 0.1909, 0.9994], ["S", 0.9972, 0.1905, 0.1256], ["W", 0.4981, 0.8581, 0.0578], ["S", 0.1609, 0.5225, 0.9964], ["S", 0.1652, 0.5255, 0.1253], ["W", 0.4964, 0.3582, 0.0604], ["S", 0.1615, 0.0242, 0.9969], ["S", 0.1651, 0.0243, 0.1248], ["W", 0.6646, 0.6915, 0.0604], ["S", 0.3289, 0.3562, 0.9961], ["S", 0.3306, 0.3593, 0.1243], ["W", 0.8294, 0.0226, 0.0614], ["S", 0.4976, 0.6893, 0.995], ["S", 0.494, 0.6907, 0.1219], ["W", 0.6629, 0.19, 0.0615], ["S", 0.3285, 0.8572, 0.995], ["S", 0.3328, 0.859, 0.1208], ["W", 0.8292, 0.5234, 0.0619], ["S", 0.4983, 0.1923, 0.9963], ["S", 0.4955, 0.1915, 0.1238], ["W", 0.9961, 0.857, 0.0618], ["S", 0.6645, 0.5244, 0.9969], ["S", 0.662, 0.5243, 0.1251], ["W", 0.9976, 0.3589, 0.0619], ["S", 0.6671, 0.027, 0.9961], ["S", 0.6607, 0.0211, 0.1245], ["Si", 0.4386, 0.7268, 0.6214], ["O", 0.2276, 0.0067, 0.6476], ["La", 0.9308, 0.2246, 0.7192], ["La", 0.2054, 0.6554, 0.7236], ["La", 0.4169, 0.8162, 0.237], ["O", 0.5281, 0.1438, 0.8162], ["O", 0.097, 0.8313, 0.8841], ["O", 0.8417, 0.8911, 0.7687], ["Si", 0.1713, 0.1035, 0.6157], ["La", 0.3737, 0.6553, 0.3633], ["O", 0.0319, 0.5074, 0.6648], ["La", 0.0326, 0.314, 0.4372], ["O", 0.1912, 0.0242, 0.7868], ["O", 0.2333, 0.685, 0.8274], ["O", 0.3296, 0.5612, 0.6099], ["O", 0.835, 0.8988, 0.5504], ["O", 0.8472, 0.6902, 0.4857], ["O", 0.8552, 0.2494, 0.6111], ["O", 0.7977, 0.6472, 0.8404], ["Si", 0.6681, 0.9887, 0.4487], ["O", 0.6955, 0.0225, 0.6969], ["La", 0.8249, 0.5117, 0.686], ["O", 0.4213, 0.8882, 0.7563], ["La", 0.7374, 0.0044, 0.6012], ["O", 0.4031, 0.4037, 0.2726], ["O", 0.1556, 0.0499, 0.5519], ["La", 0.6378, 0.1405, 0.3203], ["La", 0.0356, 0.6379, 0.4619], ["O", 0.8863, 0.605, 0.3764], ["O", 0.6281, 0.6768, 0.3444], ["La", 0.3308, 0.2879, 0.5114], ["O", 0.498, 0.8121, 0.5645], ["La", 0.236, 0.46, 0.8272], ["O", 0.1614, 0.8964, 0.454], ["O", 0.3635, 0.8048, 0.651], ["O", 0.1914, 0.6853, 0.5354], ["O", 0.6071, 0.091, 0.4194], ["O", 0.4437, 0.0944, 0.5026], ["O", 0.7756, 0.1368, 0.8042], ["O", 0.926, 0.4125, 0.5025], ["O", 0.8051, 0.0128, 0.4122], ["O", 0.2404, 0.8153, 0.3654], ["La", 0.9331, 0.9165, 0.8541], ["Si", 0.2621, 0.1939, 0.7753], ["O", 0.0376, 0.4248, 0.7764], ["Si", 0.2271, 0.941, 0.3936], ["Si", 0.5051, 0.1495, 0.4434], ["La", 0.8805, 0.2083, 0.8904], ["O", 0.5418, 0.894, 0.3149], ["O", 0.1329, 0.9791, 0.3529], ["O", 0.5061, 0.6104, 0.8398], ["La", 0.072, 0.4412, 0.5825], ["Si", 0.8275, 0.4645, 0.3399], ["O", 0.4002, 0.2537, 0.7351], ["La", 0.0567, 0.7673, 0.2962], ["O", 0.7114, 0.2897, 0.7404], ["La", 0.7311, 0.665, 0.5729], ["O", 0.7967, 0.9682, 0.9036], ["O", 0.5252, 0.5328, 0.5129], ["O", 0.8865, 0.724, 0.6452], ["La", 0.5736, 0.4286, 0.8115], ["O", 0.5416, 0.0841, 0.6062], ["La", 0.6452, 0.5566, 0.4269], ["O", 0.1896, 0.3854, 0.513], ["O", 0.6571, 0.3917, 0.3318], ["O", 0.8721, 0.351, 0.3594], ["O", 0.7642, 0.3518, 0.8476], ["O", 0.1895, 0.5597, 0.4252], ["O", 0.0128, 0.6941, 0.7519], ["O", 0.5408, 0.8261, 0.4425], ["La", 0.4269, 0.4503, 0.678], ["O", 0.8238, 0.1419, 0.279], ["La", 0.2859, 0.2588, 0.3588], ["O", 0.3821, 0.0937, 0.3956], ["La", 0.3246, 0.9239, 0.8313], ["La", 0.9877, 0.575, 0.8396], ["O", 0.3997, 0.4636, 0.408], ["La", 0.3137, 0.9186, 0.5692], ["La", 0.6944, 0.2742, 0.5502], ["O", 0.1215, 0.3206, 0.3426], ["O", 0.5801, 0.3179, 0.4487], ["La", 0.0218, 0.3725, 0.279], ["La", 0.5002, 0.0785, 0.6967], ["O", 0.2157, 0.858, 0.224], ["La", 0.9769, 0.9523, 0.4803], ["O", 0.898, 0.5136, 0.2786], ["O", 0.0563, 0.4329, 0.8941], ["O", 0.2541, 0.6154, 0.2776], ["La", 0.6556, 0.5731, 0.2709], ["Si", 0.6947, 0.227, 0.802], ["La", 0.3718, 0.6286, 0.5005], ["O", 0.2964, 0.2683, 0.6108], ["O", 0.1534, 0.1797, 0.4407], ["O", 0.0295, 0.0842, 0.6456], ["La", 0.602, 0.8103, 0.7486], ["O", 0.7233, 0.07, 0.5059], ["O", 0.5755, 0.7334, 0.6521], ["O", 0.148, 0.2356, 0.7522], ["O", 0.682, 0.4365, 0.6064], ["O", 0.0714, 0.1714, 0.8749], ["O", 0.6193, 0.768, 0.2325], ["O", 0.8674, 0.7874, 0.2732], ["La", 0.7785, 0.9159, 0.3171], ["O", 0.3283, 0.2868, 0.8316], ["La", 0.0088, 0.8902, 0.708], ["O", 0.6356, 0.5407, 0.7328], ["O", 0.4847, 0.0771, 0.2446], ["O", 0.3617, 0.566, 0.7396], ["H", 0.3502, 0.4372, 0.2531], ["H", 0.2794, 0.9586, 0.2239], ["H", 0.5076, 0.1591, 0.2235], ["H", 0.6897, 0.8025, 0.2043], ["H", 0.106, 0.8162, 0.9221], ["H", 0.1706, 0.2038, 0.8683], ["H", 0.797, 0.6753, 0.8027], ["H", 0.5592, 0.6657, 0.8707]]}, "definitions": "The barrier for holes is the channel's valence edge less the insulator's, and that for electrons is the insulator's conduction edge less the channel's. By our own rule, the glass's valence edge passes over one filled level for every 20 anions, which in oxides usually puts it 0.2 to 0.7 eV under the highest, and with nitrogen can put it further. Its conduction edge passes over up to as many empty levels that are spread over fewer than ten atoms.", "run_times": ["r²SCAN and HSE06 on the channel in our DFT code, 2 runs (3 to 12 atoms): 22 to 28 s each on 16 vCPUs (AMD EPYC, Intel Xeon).", "melt, quench and vibrations of the glass with PET-MAD, 6 runs (91 atoms): 763 to 1,144 s each on 4 vCPUs (Intel Xeon).", "r²SCAN relaxation of the glass in our DFT code, 6 runs (91 atoms): 180 to 575 s each on 16 vCPUs (AMD EPYC, Intel Xeon).", "levels of the glass in our DFT code, once with HSE06 and twice with dielectric-dependent PBE0, 6 runs (91 atoms): 192 to 446 s each on 16 vCPUs (AMD EPYC, Intel Xeon).", "melt and quench of the film with PET-MAD, 16 runs (116 atoms): 871 to 2,004 s each on 4 vCPUs (AMD EPYC, Intel Xeon).", "relaxation of the sheet on the film with PET-MAD and D3, 16 runs (152 atoms): 375 to 626 s each on 4 vCPUs (AMD EPYC).", "r²SCAN+rVV10 relaxation of the stack in our DFT code, 16 runs (152 atoms): 110 to 312 s each on 16 vCPUs (AMD EPYC, Intel Xeon)."]}